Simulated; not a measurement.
{"material": "β-Ga₂O₃/β-Al₁.₂₅Ga₀.₇₅O₃ on β-Ga₂O₃(010)", "family": "junctions of β-Ga₂O₃'s alloys", "design": {"substrate": "beta-Ga2O3", "face": "010", "first": "beta-Ga2O3", "second": "beta-Al1.25Ga0.75O3"}, "junction": "β-Ga₂O₃/β-Al₁.₂₅Ga₀.₇₅O₃ on β-Ga₂O₃(010)", "structure": "β-gallia", "substrate": "β-Ga₂O₃", "face": "(010)", "method": {"program": "dft", "version": "0.2.0 for most permittivities and relaxations of superlattices", "settings": "PAW at 520 eV. Each layer is relaxed in r²SCAN as a strained bulk crystal. Its band edges are those of a dielectric-dependent hybrid, which is PBE0 with its share of exact exchange set once to the inverse of the layer's electronic permittivity in r²SCAN. r²SCAN adds the shifts from a finer k-mesh and from spin–orbit coupling. The potentials at the atoms of an r²SCAN superlattice line up the two layers, whose middles are held while the interfaces relax, and the barriers are the mean of its two interfaces'."}, "check_against_measurements": {"summary": "The barrier for electrons was compared with 10 measured junctions of β-(Al,Ga)₂O₃ on β-Ga₂O₃ (Bhuiyan et al., 2020, 2021 and 2023; Wakabayashi et al., 2018), each a valence offset from photoemission plus measured gaps, with up to 52% Al, which was rounded to eighths. Its mean error was 0.07 eV in a value and 0.12 eV in a change between two junctions, but nine of the ten come from one laboratory and are uncertain by 0.15 to 0.2 eV, and four are on (100), which isn't offered here since its calculated value depends by up to 0.2 eV on where the alloy's cell is cut. The barrier for holes, on which the type of alignment rests, failed its check, and the face's effect, alloys with In or more Al, other substrates and the gaps are unchecked.", "properties": {"barrier for electrons": {"bar": "met", "least_change_taken_as_resolved": "0.2 eV"}}, "failed": {"barrier for holes": "an error in a change of 0.133 eV, against a bar of 0.06 and 0.125 for predicting no change"}}, "warnings": "An alloy is one small ordered cell, the interfaces are undoped, and the atoms don't vibrate. Whether a layer could be grown, or would relax its strain, separate or take another structure, is untested.", "definitions": "The barrier for electrons is the second layer's conduction edge less the first's, and that for holes is the first's valence edge less the second's. Of the four methods, the last is the result, and the only one that the check against measurements speaks of. The substrate only sets the lattice in the plane. Strain is positive under tension, against a lattice that in an alloy is interpolated linearly between calculated ones.", "barriers_from_the_first_layer_into_the_second_eV": {"r²SCAN": {"electrons": 1.169, "holes": -0.278}, "HSE06": {"electrons": 1.109, "holes": -0.232}, "dielectric-dependent hybrid": {"electrons": 1.27, "holes": 0.057}, "that hybrid with spin–orbit coupling": {"electrons": 1.27, "holes": 0.057}}, "calculated_alignment": "between straddling and staggered, as one barrier is under 0.1 eV", "layers": [{"material": "β-Ga₂O₃", "is_an_ordered_model_of_an_alloy": false, "strains_along_the_cell_vectors_in_the_plane_percent": [0.0, 0.0], "principal_strains_in_the_plane_percent": [0.0, 0.0], "strain_along_the_growth_percent": -0.0, "mean_bonds_A": {"Ga–O": 1.998, "Ga–O in tetrahedra": 1.844}, "electronic_permittivity_r2scan": 3.77, "share_of_exact_exchange": 0.265, "orbitals_of_the_edges_r2scan": {"valence": {"O 2p": 0.986, "Ga 4p": 0.005, "Ga 3d": 0.007}, "conduction": {"O 2s": 0.318, "O 2p": 0.009, "Ga 4s": 0.66, "Ga 4p": 0.012}}, "gap_eV": {"r²SCAN": 3.023, "HSE06": 4.17, "dielectric-dependent hybrid": 5.04, "that hybrid with spin–orbit coupling": 5.041}, "structure_before_relaxing_A": {"symbols": ["O", "O", "O", "O", "O", "O", "O", "O", "O", "O", "O", "O", "Ga", "Ga", "Ga", "Ga", "Ga", "Ga", "Ga", "Ga"], "cell": [[5.809, 0.0, 0.0], [-2.925066, 11.899769, 0.0], [0.0, 0.0, 3.039]], "positions": [[0.156354, 1.963462, 0.0], [2.764431, 2.05866, 0.0], [0.04208, 5.902285, 0.0], [2.841854, 5.997484, 0.0], [0.119503, 9.841109, 0.0], [2.72758, 9.936307, 0.0], [4.304387, 0.047599, 1.5195], [1.582036, 3.891225, 1.5195], [4.190113, 3.986423, 1.5195], [-1.306179, 7.913346, 1.5195], [1.301898, 8.008545, 1.5195], [-1.420453, 11.85217, 1.5195], [2.990452, 4.045922, 0.0], [-0.106518, 7.853848, 0.0], [1.356015, 1.903963, 1.5195], [1.527919, 9.995806, 1.5195], [4.354899, 1.070979, 0.0], [-1.470965, 10.82879, 0.0], [-0.008432, 4.878905, 1.5195], [2.892366, 7.020864, 1.5195]]}, "structure_after_relaxing_A": {"symbols": ["O", "O", "O", "O", "O", "O", "O", "O", "O", "O", "O", "O", "Ga", "Ga", "Ga", "Ga", "Ga", "Ga", "Ga", "Ga"], "cell": [[5.809, 0.0, 0.0], [-2.925066, 11.899769, 0.0], [0.0, 0.0, 3.038931]], "positions": [[0.15384, 1.95406, 0.0], [2.766487, 2.062662, 0.0], [0.036774, 5.905395, 0.0], [2.84716, 5.994374, 0.0], [0.117447, 9.837107, 0.0], [2.730094, 9.945709, 0.0], [4.309693, 0.04449, 1.519465], [1.57998, 3.887223, 1.519465], [4.192627, 3.995825, 1.519465], [-1.308693, 7.903944, 1.519465], [1.303954, 8.012546, 1.519465], [-1.425759, 11.855279, 1.519465], [2.983887, 4.061075, 0.0], [-0.099953, 7.838694, 0.0], [1.36258, 1.88881, 1.519465], [1.521354, 10.01096, 1.519465], [4.352297, 1.077577, 0.0], [-1.468363, 10.822192, 0.0], [-0.00583, 4.872308, 1.519465], [2.889764, 7.027461, 1.519465]]}}, {"material": "β-Al₁.₂₅Ga₀.₇₅O₃", "is_an_ordered_model_of_an_alloy": true, "strains_along_the_cell_vectors_in_the_plane_percent": [2.09, 2.33], "principal_strains_in_the_plane_percent": [2.06, 2.43], "strain_along_the_growth_percent": -1.56, "mean_bonds_A": {"Al–O": 1.946, "Al–O in tetrahedra": 1.797, "Ga–O in tetrahedra": 1.852}, "electronic_permittivity_r2scan": 3.28, "share_of_exact_exchange": 0.305, "orbitals_of_the_edges_r2scan": {"valence": {"O 2p": 0.98, "Al 3p": 0.006, "Ga 4p": 0.006}, "conduction": {"O 2s": 0.295, "O 2p": 0.07, "Al 3s": 0.232, "Al 3p": 0.006, "Ga 4s": 0.376, "Ga 4p": 0.022}}, "gap_eV": {"r²SCAN": 3.914, "HSE06": 5.047, "dielectric-dependent hybrid": 6.367, "that hybrid with spin–orbit coupling": 6.367}, "structure_before_relaxing_A": {"symbols": ["O", "O", "O", "O", "O", "O", "O", "O", "O", "O", "O", "O", "Al", "Al", "Al", "Al", "Al", "Ga", "Ga", "Ga"], "cell": [[5.809, 0.0, 0.0], [-2.925066, 11.899769, 0.0], [0.0, 0.0, 2.918885]], "positions": [[0.156354, 1.963462, 0.0], [2.764431, 2.05866, 0.0], [0.04208, 5.902285, 0.0], [2.841854, 5.997484, 0.0], [0.119503, 9.841109, 0.0], [2.72758, 9.936307, 0.0], [4.304387, 0.047599, 1.459442], [1.582036, 3.891225, 1.459442], [4.190113, 3.986423, 1.459442], [-1.306179, 7.913346, 1.459442], [1.301898, 8.008545, 1.459442], [-1.420453, 11.85217, 1.459442], [2.990452, 4.045922, 0.0], [-0.106518, 7.853848, 0.0], [1.356015, 1.903963, 1.459442], [1.527919, 9.995806, 1.459442], [4.354899, 1.070979, 0.0], [-1.470965, 10.82879, 0.0], [-0.008432, 4.878905, 1.459442], [2.892366, 7.020864, 1.459442]]}, "structure_after_relaxing_A": {"symbols": ["O", "O", "O", "O", "O", "O", "O", "O", "O", "O", "O", "O", "Al", "Al", "Al", "Al", "Al", "Ga", "Ga", "Ga"], "cell": [[5.809, 0.0, 0.0], [-2.925066, 11.899769, 0.0], [0.0, 0.0, 2.911936]], "positions": [[0.163925, 1.878439, 0.0], [2.797499, 2.056325, 0.0], [0.053176, 5.965688, 0.0], [2.836162, 5.921722, 0.0], [0.130848, 9.830662, 0.0], [2.664833, 9.999186, 0.0], [4.303023, 0.070143, 1.455968], [1.584389, 3.829642, 1.455968], [4.149592, 4.006646, 1.455968], [-1.25969, 7.895209, 1.455968], [1.298085, 8.052184, 1.455968], [-1.403967, 11.906521, 1.455968], [2.960225, 4.025649, 0.0], [-0.058758, 7.851049, 0.0], [1.377301, 1.873881, 1.455968], [1.480697, 10.052212, 1.455968], [4.361417, 1.082642, 0.0], [-1.487827, 10.809181, 0.0], [-0.015688, 4.853231, 1.455968], [2.904098, 7.037479, 1.455968]]}}], "superlattice": {"thicknesses_A": {"β-Al₁.₂₅Ga₀.₇₅O₃": 10.2, "β-Ga₂O₃": 10.6}, "atoms_held": [2, 5, 9, 12, 16, 19, 22, 25, 29, 32, 36, 39, 44, 47, 50, 53, 58, 61, 64, 67, 71, 74, 78, 81, 85, 88, 93, 96, 100, 103, 107, 110, 113, 116, 121, 124, 127, 130, 135, 138], "structure_before_relaxing_A": {"symbols": ["O", "O", "O", "O", "O", "O", "O", "O", "O", "O", "O", "O", "O", "O", "O", "O", "O", "O", "O", "O", "O", "O", "O", "O", "O", "O", "O", "O", "O", "O", "O", "O", "O", "O", "O", "O", "O", "O", "O", "O", "O", "O", "Al", "Al", "Al", "Al", "Al", "Al", "Al", "Al", "Al", "Al", "Al", "Al", "Al", "Al", "Al", "Al", "Al", "Al", "Ga", "Ga", "Ga", "Ga", "Ga", "Ga", "Ga", "Ga", "Ga", "Ga", "O", "O", "O", "O", "O", "O", "O", "O", "O", "O", "O", "O", "O", "O", "O", "O", "O", "O", "O", "O", "O", "O", "O", "O", "O", "O", "O", "O", "O", "O", "O", "O", "O", "O", "O", "O", "O", "O", "O", "O", "O", "O", "Ga", "Ga", "Ga", "Ga", "Ga", "Ga", "Ga", "Ga", "Ga", "Ga", "Ga", "Ga", "Ga", "Ga", "Ga", "Ga", "Ga", "Ga", "Ga", "Ga", "Ga", "Ga", "Ga", "Ga", "Ga", "Ga", "Ga", "Ga"], "cell": [[5.809, 0.0, 0.0], [-2.925066, 11.899769, 0.0], [0.0, 0.0, 20.828034]], "positions": [[0.163925, 1.878439, 0.0], [0.163925, 1.878439, 2.911936], [0.163925, 1.878439, 5.823872], [0.163925, 1.878439, 8.735808], [2.797499, 2.056325, 2.911936], [2.797499, 2.056325, 5.823872], [2.797499, 2.056325, 8.735808], [0.053176, 5.965688, 0.0], [0.053176, 5.965688, 2.911936], [0.053176, 5.965688, 5.823872], [0.053176, 5.965688, 8.735808], [2.836162, 5.921722, 2.911936], [2.836162, 5.921722, 5.823872], [2.836162, 5.921722, 8.735808], [0.130848, 9.830662, 0.0], [0.130848, 9.830662, 2.911936], [0.130848, 9.830662, 5.823872], [0.130848, 9.830662, 8.735808], [2.664833, 9.999186, 2.911936], [2.664833, 9.999186, 5.823872], [2.664833, 9.999186, 8.735808], [4.303023, 0.070143, 1.455968], [4.303023, 0.070143, 4.367904], [4.303023, 0.070143, 7.27984], [1.584389, 3.829642, 1.455968], [1.584389, 3.829642, 4.367904], [1.584389, 3.829642, 7.27984], [1.584389, 3.829642, 10.191776], [4.149592, 4.006646, 1.455968], [4.149592, 4.006646, 4.367904], [4.149592, 4.006646, 7.27984], [-1.25969, 7.895209, 1.455968], [-1.25969, 7.895209, 4.367904], [-1.25969, 7.895209, 7.27984], [-1.25969, 7.895209, 10.191776], [1.298085, 8.052184, 1.455968], [1.298085, 8.052184, 4.367904], [1.298085, 8.052184, 7.27984], [1.521099, 0.006752, 1.455968], [1.521099, 0.006752, 4.367904], [1.521099, 0.006752, 7.27984], [1.521099, 0.006752, 10.191776], [2.960225, 4.025649, 0.0], [2.960225, 4.025649, 2.911936], [2.960225, 4.025649, 5.823872], [2.960225, 4.025649, 8.735808], [-0.058758, 7.851049, 2.911936], [-0.058758, 7.851049, 5.823872], [-0.058758, 7.851049, 8.735808], [1.377301, 1.873881, 1.455968], [1.377301, 1.873881, 4.367904], [1.377301, 1.873881, 7.27984], [1.480697, 10.052212, 1.455968], [1.480697, 10.052212, 4.367904], [1.480697, 10.052212, 7.27984], [1.480697, 10.052212, 10.191776], [4.361417, 1.082642, 0.0], [4.361417, 1.082642, 2.911936], [4.361417, 1.082642, 5.823872], [4.361417, 1.082642, 8.735808], [-1.487827, 10.809181, 2.911936], [-1.487827, 10.809181, 5.823872], [-1.487827, 10.809181, 8.735808], [-0.015688, 4.853231, 1.455968], [-0.015688, 4.853231, 4.367904], [-0.015688, 4.853231, 7.27984], [2.904098, 7.037479, 1.455968], [2.904098, 7.037479, 4.367904], [2.904098, 7.037479, 7.27984], [2.904098, 7.037479, 10.191776], [0.15384, 1.95406, 11.711242], [0.15384, 1.95406, 14.750173], [0.15384, 1.95406, 17.789104], [2.766487, 2.062662, 11.711242], [2.766487, 2.062662, 14.750173], [2.766487, 2.062662, 17.789104], [2.766487, 2.062662, 0.0], [0.036774, 5.905395, 11.711242], [0.036774, 5.905395, 14.750173], [0.036774, 5.905395, 17.789104], [2.84716, 5.994374, 11.711242], [2.84716, 5.994374, 14.750173], [2.84716, 5.994374, 17.789104], [2.84716, 5.994374, 0.0], [0.117447, 9.837107, 11.711242], [0.117447, 9.837107, 14.750173], [0.117447, 9.837107, 17.789104], [2.730094, 9.945709, 11.711242], [2.730094, 9.945709, 14.750173], [2.730094, 9.945709, 17.789104], [2.730094, 9.945709, 0.0], [4.309693, 0.04449, 10.191776], [4.309693, 0.04449, 13.230707], [4.309693, 0.04449, 16.269638], [4.309693, 0.04449, 19.308569], [1.57998, 3.887223, 13.230707], [1.57998, 3.887223, 16.269638], [1.57998, 3.887223, 19.308569], [4.192627, 3.995825, 10.191776], [4.192627, 3.995825, 13.230707], [4.192627, 3.995825, 16.269638], [4.192627, 3.995825, 19.308569], [-1.308693, 7.903944, 13.230707], [-1.308693, 7.903944, 16.269638], [-1.308693, 7.903944, 19.308569], [1.303954, 8.012546, 10.191776], [1.303954, 8.012546, 13.230707], [1.303954, 8.012546, 16.269638], [1.303954, 8.012546, 19.308569], [-1.425759, 11.855279, 13.230707], [-1.425759, 11.855279, 16.269638], [-1.425759, 11.855279, 19.308569], [2.983887, 4.061075, 11.711242], [2.983887, 4.061075, 14.750173], [2.983887, 4.061075, 17.789104], [-0.099953, 7.838694, 11.711242], [-0.099953, 7.838694, 14.750173], [-0.099953, 7.838694, 17.789104], [-0.099953, 7.838694, 0.0], [1.36258, 1.88881, 10.191776], [1.36258, 1.88881, 13.230707], [1.36258, 1.88881, 16.269638], [1.36258, 1.88881, 19.308569], [1.521354, 10.01096, 13.230707], [1.521354, 10.01096, 16.269638], [1.521354, 10.01096, 19.308569], [4.352297, 1.077577, 11.711242], [4.352297, 1.077577, 14.750173], [4.352297, 1.077577, 17.789104], [-1.468363, 10.822192, 11.711242], [-1.468363, 10.822192, 14.750173], [-1.468363, 10.822192, 17.789104], [-1.468363, 10.822192, 0.0], [-0.00583, 4.872308, 10.191776], [-0.00583, 4.872308, 13.230707], [-0.00583, 4.872308, 16.269638], [-0.00583, 4.872308, 19.308569], [2.889764, 7.027461, 13.230707], [2.889764, 7.027461, 16.269638], [2.889764, 7.027461, 19.308569]]}, "structure_after_relaxing_A": {"symbols": ["O", "O", "O", "O", "O", "O", "O", "O", "O", "O", "O", "O", "O", "O", "O", "O", "O", "O", "O", "O", "O", "O", "O", "O", "O", "O", "O", "O", "O", "O", "O", "O", "O", "O", "O", "O", "O", "O", "O", "O", "O", "O", "Al", "Al", "Al", "Al", "Al", "Al", "Al", "Al", "Al", "Al", "Al", "Al", "Al", "Al", "Al", "Al", "Al", "Al", "Ga", "Ga", "Ga", "Ga", "Ga", "Ga", "Ga", "Ga", "Ga", "Ga", "O", "O", "O", "O", "O", "O", "O", "O", "O", "O", "O", "O", "O", "O", "O", "O", "O", "O", "O", "O", "O", "O", "O", "O", "O", "O", "O", "O", "O", "O", "O", "O", "O", "O", "O", "O", "O", "O", "O", "O", "O", "O", "Ga", "Ga", "Ga", "Ga", "Ga", "Ga", "Ga", "Ga", "Ga", "Ga", "Ga", "Ga", "Ga", "Ga", "Ga", "Ga", "Ga", "Ga", "Ga", "Ga", "Ga", "Ga", "Ga", "Ga", "Ga", "Ga", "Ga", "Ga"], "cell": [[5.809, 0.0, 0.0], [-2.925066, 11.899769, 0.0], [0.0, 0.0, 20.828034]], "positions": [[0.143213, 1.888829, 0.025862], [0.165866, 1.878083, 2.91151], [0.163925, 1.878439, 5.823872], [0.130515, 1.87867, 8.688929], [2.799127, 2.055641, 2.91016], [2.797499, 2.056325, 5.823872], [2.815313, 2.063001, 8.704516], [0.044035, 5.907795, -0.04265], [0.051431, 5.954579, 2.899611], [0.053176, 5.965688, 5.823872], [0.054819, 5.974789, 8.750788], [2.828225, 5.913605, 2.912201], [2.836162, 5.921722, 5.823872], [2.838314, 5.928348, 8.752418], [0.129376, 9.857985, 0.018478], [0.130503, 9.835295, 2.913474], [0.130848, 9.830662, 5.823872], [0.128484, 9.820992, 8.736198], [2.66646, 10.014684, 2.917015], [2.664833, 9.999186, 5.823872], [2.661825, 9.986869, 8.735319], [4.304543, 0.070982, 1.449933], [4.303023, 0.070143, 4.367904], [4.295862, 0.057432, 7.269222], [1.584819, 3.828707, 1.449601], [1.584389, 3.829642, 4.367904], [1.584637, 3.833528, 7.27736], [1.587168, 3.880186, 10.165528], [4.137584, 4.012486, 1.445493], [4.149592, 4.006646, 4.367904], [4.149441, 4.022303, 7.277711], [-1.293491, 7.889629, 1.502313], [-1.25969, 7.895209, 4.367904], [-1.259644, 7.891812, 7.276415], [-1.282116, 7.900462, 10.164502], [1.311998, 8.054848, 1.492831], [1.298085, 8.052184, 4.367904], [1.297928, 8.047916, 7.276121], [1.524412, 0.016132, 1.433873], [1.521099, 0.006752, 4.367904], [1.518927, -0.001965, 7.295157], [1.507133, -0.043505, 10.240982], [2.959144, 4.029582, -0.020194], [2.958785, 4.026211, 2.910502], [2.960225, 4.025649, 5.823872], [2.962765, 4.036219, 8.731433], [-0.05756, 7.845819, 2.921186], [-0.058758, 7.851049, 5.823872], [-0.058522, 7.854431, 8.729248], [1.384013, 1.88, 1.459502], [1.377301, 1.873881, 4.367904], [1.380486, 1.870847, 7.268473], [1.485317, 10.052272, 1.463574], [1.480697, 10.052212, 4.367904], [1.480343, 10.045993, 7.278216], [1.484732, 10.026842, 10.200963], [4.3539, 1.090485, -0.001354], [4.364218, 1.079562, 2.910229], [4.361417, 1.082642, 5.823872], [4.347266, 1.065587, 8.722716], [-1.484519, 10.817871, 2.899015], [-1.487827, 10.809181, 5.823872], [-1.491485, 10.791551, 8.753337], [-0.020589, 4.835519, 1.443274], [-0.015688, 4.853231, 4.367904], [-0.012791, 4.860922, 7.289062], [2.887116, 7.016172, 1.445824], [2.904098, 7.037479, 4.367904], [2.905348, 7.034328, 7.285323], [2.893593, 7.043865, 10.211851], [0.138438, 1.953704, 11.716796], [0.15384, 1.95406, 14.750173], [0.151134, 1.962946, 17.794352], [2.765307, 2.061149, 11.719887], [2.766487, 2.062662, 14.750173], [2.764569, 2.062706, 17.788074], [2.813595, 2.068562, 0.010299], [0.040405, 5.909671, 11.728804], [0.036774, 5.905395, 14.750173], [0.031264, 5.895613, 17.792124], [2.849093, 6.000282, 11.723577], [2.84716, 5.994374, 14.750173], [2.842051, 5.981, 17.778888], [2.83887, 5.926453, -0.039033], [0.130644, 9.848986, 11.665983], [0.117447, 9.837107, 14.750173], [0.120268, 9.840498, 17.795296], [2.686371, 9.966746, 11.656976], [2.730094, 9.945709, 14.750173], [2.719907, 9.962212, 17.796398], [2.699705, 9.976609, 0.030748], [4.300809, 0.029167, 10.161965], [4.303974, 0.039144, 13.23068], [4.309693, 0.04449, 16.269638], [4.313227, 0.095076, 19.361598], [1.581644, 3.885294, 13.228197], [1.57998, 3.887223, 16.269638], [1.588964, 3.871799, 19.359184], [4.17496, 4.004544, 10.172769], [4.193209, 3.998026, 13.232917], [4.192627, 3.995825, 16.269638], [4.161297, 3.993324, 19.350201], [-1.309341, 7.92571, 13.223203], [-1.308693, 7.903944, 16.269638], [-1.322946, 7.912131, 19.30354], [1.309035, 8.058261, 10.17427], [1.305278, 8.02096, 13.225713], [1.303954, 8.012546, 16.269638], [1.307866, 8.019475, 19.304224], [-1.434937, 11.845621, 13.232913], [-1.425759, 11.855279, 16.269638], [-1.419471, 11.853543, 19.282228], [2.991324, 4.058817, 11.710595], [2.983887, 4.061075, 14.750173], [2.989912, 4.048058, 17.796984], [-0.094088, 7.844122, 11.701272], [-0.099953, 7.838694, 14.750173], [-0.097886, 7.836298, 17.794441], [-0.092568, 7.839831, -0.017845], [1.352431, 1.87891, 10.199708], [1.36016, 1.884983, 13.226898], [1.36258, 1.88881, 16.269638], [1.354109, 1.880188, 19.326218], [1.523818, 10.012052, 13.220216], [1.521354, 10.01096, 16.269638], [1.518965, 10.039529, 19.318525], [4.343158, 1.052739, 11.69613], [4.352297, 1.077577, 14.750173], [4.351799, 1.073049, 17.801138], [-1.485173, 10.797121, 11.727596], [-1.468363, 10.822192, 14.750173], [-1.468241, 10.815625, 17.775938], [-1.480238, 10.825041, -0.032308], [-0.011161, 4.872782, 10.216591], [-0.002819, 4.866638, 13.238106], [-0.00583, 4.872308, 16.269638], [-0.01777, 4.842297, 19.29763], [2.893415, 7.032673, 13.237008], [2.889764, 7.027461, 16.269638], [2.883557, 7.004089, 19.301505]]}}, "run_times": ["r²SCAN relaxation of a strained layer in the DFT code, 2 runs (20 atoms): 43 to 55 s each on 16 vCPUs (AMD EPYC, Intel Xeon).", "r²SCAN bands and permittivity of a strained layer in the DFT code, 2 runs (20 atoms): 262 to 545 s each on 16 vCPUs (AMD EPYC, Intel Xeon).", "r²SCAN, HSE06, dielectric-dependent hybrid and spin–orbit levels of a strained layer in the DFT code, 2 runs (20 atoms): 74 s each on 16 vCPUs (AMD EPYC).", "r²SCAN relaxation of the superlattice (140 atoms): 605 s on 16 vCPUs (AMD EPYC)."]}